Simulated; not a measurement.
{"step": "PtF6* → PtF5* + F*", "covered_by": "Cl*, 9 in the cell, or 5.7 a nm²", "face": "PtSi(011)", "about": "Part of a network of reactions for the thermal atomic layer deposition of PtSi on itself. The slab was cut from the crystal at rev-vdW-DF2's lattice (a = 5.657, b = 3.626, c = 5.967 Å), and is 8.2 Å thick, with its lowest 50% of atoms held and Si outermost. In rev-vdW-DF2 it had the lowest surface energy of 37 endings of 9 low-index faces that aren't polar, each in its smallest cell, at chemical potentials midway between those of the film's equilibria with its two neighbouring solids. In rev-vdW-DF2's tests of this slab with Cl, CO and an adatom, a finer k-mesh than the energies' moved an energy of adsorption by up to 0.02 eV (1.4%), and more held layers by 0.11 eV (9.7%), where the percentages are of those energies' mean size.", "method": "Plane-wave PAW DFT in our DFT code. rev-vdW-DF2 made the structures and vibrations, from starts that learned potentials proposed, and r²SCAN+rVV10, optB88-vdW and RPBE are single points on those structures. optB88-vdW is close kin to rev-vdW-DF2, so their agreement shows little. RPBE has no dispersion, so it binds large fragments too weakly, to the slab and to each other. A star marks what is adsorbed. Energies are electronic, with no zero-point energy unless they say so. PET-MAD ran with D3 dispersion. The slab is Pt48Si48, with its lowest 48 atoms held, in a cell of 1.58 nm² by 27.5 Å, with a dipole correction. Its k-mesh is 2×2 shifted for structures and 2×2 shifted for energies, which are extrapolated from a Gaussian smearing of 0.2 eV. Each energy had a search for lower electronic states. rev-vdW-DF2's also tested for a magnet, and the other methods have spin only where it found one. In a bond or a structure the slab's atoms are marked (s) and the layer's (l), and z is from the slab's highest atom under the layer alone. Atoms count as bonded within 1.22 times the sum of their covalent radii plus 0.1 Å, and hollows of different stacking aren't told apart. Wavenumbers are with the slab held still, so by the reduced mass the stretch of a bond to one of its atoms is too low, by up to about half where that atom is much the lighter. The layer is held still too, so the stretch of a heavy atom's bond to one of its light atoms can be several times too low. The layer's copies are spectators, and whatever the equation names is added to them. Every structure has that same count, which stay whole on the slab but are arranged anew, and its energy is taken against the layer alone, as its own search arranged it, which needn't be the lowest way. What is added can squeeze the spectators into the rest of a small cell, which can cost more than on a wide face at this coverage. Only a metal atom that is added, bare or in a complex, may bond to spectators, and not if one of its ligands is their like. Any other bond to one counts as another species, and so as another step. Whether such a layer would form, or last at a process's temperature, isn't tested here. Each reactant and product is at its lowest found, in a cell of its own with the whole layer. But PtF6* was sought by landing the free molecule, so a lower form may lie behind a barrier. A path may pass through such a form, and the values still count from the given one.", "the_layer_alone_in_rev-vdW-DF2": {"copies_by_their_bonds": {"Cl to 1 Si": 8, "Cl to 1 Pt and 1 Si": 1}}, "search": "The learned potential PET-MAD began 18 scans and 40 guesses with the bonds half made, tried tops in 112 further arrangements of the spectators, and refined the lowest. DFT tried 3 of its lowest paths, and a lower one may exist. Moves between sites, of the spectators too, are taken to be faster than the step.", "known_errors": ["Against 15 barriers of small molecules on Ru, Rh, Ir and NiAl, derived from measurements (three are those of functionals that match molecular beams, one of them RPBE), the mean absolute error was 0.41 eV (46% of the mean size) in rev-vdW-DF2, 0.50 (55%) in r²SCAN+rVV10, 0.35 (39%) in optB88-vdW and 0.16 (18%) in RPBE. On average rev-vdW-DF2 put the 7 from the gas 0.56 eV (77%) too low, the 5 splittings on the surface 0.29 eV (31%) too low and the 3 recombinations 0.28 eV (22%) too high. In rev-vdW-DF2, 29 differences between them of over 0.2 eV (0.87 on average) were 58% off, and 86% had the right sign. So rev-vdW-DF2 missed our pass mark (0.2 eV and 25%, with differences under 50% off and 85% right in sign). RPBE met it. Trends between faces are barely tested. No measured case had a halogen, a precursor or a large ligand, or was on Mo or a silicide.", "In all 26 whole reactions that were checked against tabulated enthalpies (of metal halides, carbonyls and RuO₄), all four methods put the way from the gaseous precursor to the film too far uphill, by a mean 1.6 to 1.9 eV a molecule (47% to 57% of the mean size). Their spread doesn't show this error, and how it's shared among the steps is unknown.", "That check is of clean faces. Among spectators only two values were checked, water's binding among O on Ru and CO's barrier to burning among O on Rh (with 0.44 of a layer, against the measured 0.5), and the mean absolute error was 0.18 eV (20% of the mean size) in rev-vdW-DF2, 0.33 (37%) in r²SCAN+rVV10, 0.18 (21%) in optB88-vdW and 0.27 (30%) in RPBE. These are too few for a pass.", "A lower arrangement may exist. A fragment that is no step's reactant has seldom had such a start.", "Of 161 random states and tops on covered faces, a search twice as long from another seed found one lower by over 0.1 eV for 29 (18%), by 1.12 eV at most, and only a higher one for 25. It found one for 1 of the 2 that had none.", "In 14 random cases with no spin in the narrower cells, VASP's r²SCAN+rVV10 gave the saddles' heights over their two ends within 0.008 eV of this program's on average (1.0% of their mean size), and 0.04 eV at worst."], "outcome": "On the lowest proposed path DFT found no saddle, and its start relaxed straight to the products. The top is no stationary point: DFT relaxed it with its reacting coordinates held where PET-MAD's path was highest, and with springs on any other bond within the adsorbate that was about to part.", "top_above_the_reactants_eV": {"covered": {"r²SCAN+rVV10": 0.05, "optB88-vdW": 0.0, "RPBE": 0.23}, "clean": {"rev-vdW-DF2": 0.02, "r²SCAN+rVV10": 0.06, "optB88-vdW": 0.01, "RPBE": -0.01}}, "top_above_the_free_molecule_eV": {"covered": {"r²SCAN+rVV10": -4.88, "optB88-vdW": -4.58, "RPBE": -2.52, "signs": "agree"}, "clean": {"rev-vdW-DF2": -6.39, "r²SCAN+rVV10": -7.18, "optB88-vdW": -6.61, "RPBE": -5.54}}, "rates": {"about": "By transition-state theory, at kT/h over the highest in free energy of the top and the two sides, with no tunnelling, diffusion or count of equivalent paths. Where two fragments meet, a constant is per site, and is to be multiplied by both coverages. The adsorbate's atoms vibrate harmonically on a rigid slab, with imaginary modes and those under 50 cm⁻¹ raised to that, which understates the entropy of what is loosely bound. They leave out the layer's own vibrations and the entropy of its arrangements. The products apart have no energy here, so no rise to them is counted.", "°C": [200, 300, 400], "forward": {"rev-vdW-DF2_zero_point_change_to_the_top_eV": -0.04, "rev-vdW-DF2_prefactor_over_the_top_at_300_°C_per_s": "6.4e+12", "log10_rate_constant_per_s": {"rev-vdW-DF2": [12.9, 12.9, 12.9], "r²SCAN+rVV10": [12.7, 12.7, 12.8], "optB88-vdW": [13.0, 13.1, 13.1], "RPBE": [10.7, 11.1, 11.4], "range": [2.3, 2.0, 1.7], "range_without_RPBE": [0.3, 0.4, 0.3]}}, "from_the_gas": {"about": "Of an ideal gas that is trapped at every collision, and then either leaves or takes this step, on 15 sites a nm². It assumes a free way to where the path begins, which may be a ready hole in the layer, so the real chance may be orders of magnitude lower.", "collisions_per_site_and_s_at_10_Pa": [4600.0, 4200.0, 3900.0], "log10_chance_per_collision_if_the_way_in_is_free": {"rev-vdW-DF2": [0.0, 0.0, 0.0], "r²SCAN+rVV10": [0.0, 0.0, 0.0], "optB88-vdW": [0.0, 0.0, 0.0], "RPBE": [0.0, 0.0, 0.0], "range": [0.0, 0.0, 0.0], "range_without_RPBE": [0.0, 0.0, 0.0]}}}, "in_rev-vdW-DF2": {"apart": {"PtF6*": "F to 1 Si (×2)"}, "along_the_path": {"top": {"eV_against_the_top_on_the_structures_mesh": 0.0, "parting_Pt1–F2_Å": 2.42, "bonded": "F to 1 Si (×3)"}, "after": {"eV_against_the_top_on_the_structures_mesh": -1.72, "parting_Pt1–F2_Å": 3.5, "bonded": "F to 1 Si (×3)"}}, "at_the_top": {"bonds_to_the_slab_Å": {"F2–Si(s)": [1.62], "F5–Si(s)": [1.71], "F6–Si(s)": [1.71]}, "own_bonds_Å": {"Pt1–F3": 1.98, "Pt1–F4": 1.92, "Pt1–F5": 2.25, "Pt1–F6": 2.16, "Pt1–F7": 1.89}, "bader_charge_e": -2.4, "bader_charges_e": {"Pt1": 1.56, "F2": -0.83, "F3": -0.53, "F4": -0.49, "F5": -0.82, "F6": -0.8, "F7": -0.49}, "work_function_eV": {"the_layer_alone": 5.52, "with_it": 6.44}, "moment_of_the_cell_μB": 0.71, "wavenumbers_cm-1": "103i 25 56 60 112 117 132 160 176 186 207 219 232 253 299 415 454 482 541 602 620", "to_the_nearest_spectators_Å": ["F5–Cl(l) 2.78", "F6–Cl(l) 2.82", "F2–Cl(l) 2.85"], "structure_Å": "Pt1 0.00 0.00 2.61; F2 -2.14 0.96 2.00; F3 1.66 -1.03 2.92; F4 -0.18 1.67 3.56; F5 -0.11 -1.79 1.25; F6 0.98 1.17 1.08; F7 -0.99 -0.98 3.89; Si(s) -3.02 0.50 0.72; Si(s) 0.59 -2.62 -0.07; Si(s) 1.88 0.67 -0.28; Cl(l) 1.50 -4.05 1.20; Cl(l) 3.54 0.00 1.06; Cl(l) -3.24 -1.53 1.19"}}, "notes": ["Past the top further bonds part, to give PtF4* + 2 F*, so the path doesn't end at the equation's products."], "doubts": ["The barrier to getting through the layer from the gas has no estimate here, and may be what limits this step.", "Some of these results are doubtful; see the notes after them."], "notes_on_the_results": {"doubts": ["PtF6*, with the layer, moves an atom of the slab by about 1.65 Å, so it doesn't simply lie on the face as that was cut.", "In rev-vdW-DF2 1 of 5 starts of PtF6* didn't stay as they were. The lowest of those became PtF4* + 2 F*, 1.69 eV below the given state, which may be short-lived.", "In rev-vdW-DF2 1 of 4 starts of PtF6* on the clean face didn't stay as they were. The lowest of those became Pt* + 6 F*, 9.68 eV below the given state, which may be short-lived.", "On PET-MAD 42 of 112 starts of PtF6* on the clean face broke up, so it may split as it lands. Its state is only the lowest that stayed whole.", "The top, with the layer, moves an atom of the slab by about 1.63 Å, so it doesn't simply lie on the face as that was cut.", "Another path has a saddle in rev-vdW-DF2, at +0.25 eV from this top."]}, "run_times": ["a search for a fragment's layers with the learned potential PET-MAD (120 atoms): 2,849 s on 16 vCPUs (AMD EPYC).", "anneals by molecular dynamics, and relaxations with a learned potential, and not DFT (105 atoms): 107 s on one shared H100.", "relaxations with a learned potential, and not DFT (105 atoms): 1 s on one shared H100.", "rev-vdW-DF2 relaxation of a slab in our DFT code, 3 runs (105 atoms): 108 to 198 s each on 16 vCPUs (AMD EPYC).", "rev-vdW-DF2 single point on a slab in our DFT code, with a search for lower electronic states, 4 runs (105 to 112 atoms): 89 to 1,060 s each on 16 vCPUs (AMD EPYC, Intel Xeon).", "a search for a fragment's poses with the learned potential PET-MAD (103 atoms): 960 s on 16 vCPUs (AMD EPYC).", "a search for a step's saddles with the learned potential PET-MAD, 2 runs (103 to 112 atoms): 2,039 to 2,130 s each on 16 vCPUs (Intel Xeon).", "a search for a fragment's poses among spectators with the learned potential PET-MAD (112 atoms): 1,112 s on 16 vCPUs (Intel Xeon).", "rev-vdW-DF2 search for a saddle and its ends in our DFT code, with the learned potential PET-MAD choosing the steps (112 atoms): 9,302 s on 16 vCPUs (Intel Xeon).", "r²SCAN+rVV10 single point on a slab in our DFT code, with a search for lower electronic states, 2 runs (105 to 112 atoms): 147 to 2,041 s each on 16 vCPUs (AMD EPYC, Intel Xeon).", "optB88-vdW single point on a slab in our DFT code, with a search for lower electronic states, 2 runs (105 to 112 atoms): 31 to 1,336 s each on 16 vCPUs (AMD EPYC, Intel Xeon).", "RPBE single point on a slab in our DFT code, with a search for lower electronic states, 2 runs (105 to 112 atoms): 33 to 673 s each on 16 vCPUs (AMD EPYC, Intel Xeon).", "rev-vdW-DF2 force constants of an adsorbate by finite differences in our DFT code, 2 runs (112 atoms): 1,308 to 1,567 s each on 16 vCPUs (Intel Xeon)."]}